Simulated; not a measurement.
{"formula": "La10S19", "space_group": "P4_2/n", "property": "dielectric response", "method": {"name": "r²SCAN perturbation theory, at 0 K", "program": "dft", "known_error": "In our tests against measurements, in r²SCAN, electronic permittivities of main-group and closed-shell compounds were typically 4% too high (65 crystals), and static ones under 20 were 4% off (85, mostly measured at room temperature)."}, "notes": ["In our tests on crystals that have gaps under 1.5 eV and no Pb or Bi, the electronic permittivity was up to 40% off.", "The indices and the reflectance, at normal incidence, hold well below the gap and above the vibrations, and the polarisability is by Clausius and Mossotti's relation. A single permittivity is a mean over directions, and the single index and the reflectance follow from the mean electronic permittivity. The principal indices are listed lowest first, and the birefringence is their spread.", "Tensors have x along a and y in the plane of a and b, and a Born tensor is that of the atom at its site's listed position, with a row for each direction of the field. An element's sites are numbered in the structure's order.", "The listed frequencies are harmonic, at Γ and transverse, with each degenerate set given once. Stability away from Γ wasn't calculated."], "caution": "Some of these results are doubtful; see the notes after them.", "structure": {"origin_choice": 2, "cell": {"a": 9.164, "c": 16.39}, "sites": [["La", "4e", 0.75, 0.25, 0.113], ["La", "8g", 0.041, 0.1519, 0.3769], ["La", "8g", 0.0562, 0.1465, 0.8986], ["S", "2a", 0.25, 0.25, 0.25], ["S", "4e", 0.75, 0.25, 0.4329], ["S", "8g", 0.0299, 0.6998, 0.2511], ["S", "8g", 0.0485, 0.1509, 0.0754], ["S", "8g", 0.0537, 0.148, 0.5619], ["S", "8g", 0.0822, 0.6098, 0.75]], "relaxed_in": "r²SCAN", "starting_structure": "a calculated one from the Materials Project"}, "values": {"static_permittivity": 18.2, "electronic_permittivity": 7.36, "ionic_permittivity": 10.8, "refractive_index": 2.71, "principal_refractive_indices": [2.628, 2.753, 2.753], "birefringence": 0.126, "reflectance_below_the_gap": 0.213, "electronic_polarisability_Å3_per_formula_unit": 112, "static_permittivity_tensor": [[19.0, 0, 0], [0, 19.0, 0], [0, 0, 16.6]], "electronic_permittivity_tensor": [[7.58, 0, 0], [0, 7.58, 0], [0, 0, 6.91]], "born_charges_e": [{"site": "La1", "mean": 4.15, "tensor": [[3.61, 0.16, 0], [0.25, 4.34, 0], [0, 0, 4.5]]}, {"site": "La2", "mean": 4.24, "tensor": [[4.3, 0.21, 0.14], [-0.1, 4.32, -0.02], [-0.19, 0.04, 4.09]]}, {"site": "La3", "mean": 4.09, "tensor": [[3.98, -0.35, 0.19], [-0.15, 3.91, 0.12], [0.45, 0.08, 4.39]]}, {"site": "S1", "mean": -3.25, "tensor": [[-3.35, -0.06, 0], [0.06, -3.35, 0], [0, 0, -3.05]]}, {"site": "S2", "mean": -2.7, "tensor": [[-2.89, -0.09, 0], [-0.13, -2.88, 0], [0, 0, -2.31]]}, {"site": "S3", "mean": -1.09, "tensor": [[-1.19, 0.66, -0.21], [0.32, 0.15, 0.22], [-0.19, 0.21, -2.23]]}, {"site": "S4", "mean": -2.76, "tensor": [[-2.95, 0, 0.12], [0.05, -3.01, -0.05], [0.03, -0.04, -2.32]]}, {"site": "S5", "mean": -2.68, "tensor": [[-2.91, 0.08, -0.13], [0.03, -2.93, 0.07], [0.02, 0.02, -2.22]]}, {"site": "S6", "mean": -1.71, "tensor": [[-1.2, -0.55, 0.07], [-0.14, -1.89, -0.4], [0.08, -0.31, -2.05]]}], "infrared_active_frequencies_cm-1": [46, 72, 77, 83, 87, 91, 94, 102, 112, 126, 133, 139, 140, 146, 148, 156, 161, 176, 182, 185, 187, 190, 191, 199, 200, 203, 208, 213, 217, 224, 224, 230, 237, 252, 262, 265, 268, 271, 286, 287, 409, 409], "permittivity_that_each_adds": [0.02, 0.58, 0.01, 0.03, 0.0, 0.12, 0.01, 0.02, 0.02, 0.92, 0.08, 0.03, 0.0, 0.63, 0.25, 0.01, 0.79, 0.18, 1.99, 0.18, 1.84, 0.58, 0.56, 0.11, 0.88, 0.65, 0.06, 0.01, 0.04, 0.13, 0.04, 0.01, 0.03, 0.01, 0.01, 0.01, 0.0, 0.0, 0.0, 0.01, 0.0, 0.02], "other_optical_frequencies_cm-1": [54, 72, 75, 77, 83, 84, 85, 85, 86, 89, 92, 94, 94, 94, 97, 98, 99, 99, 106, 107, 124, 128, 129, 135, 136, 140, 140, 144, 145, 146, 146, 149, 153, 157, 164, 165, 169, 175, 187, 189, 190, 191, 194, 197, 197, 199, 203, 204, 207, 208, 208, 209, 213, 213, 214, 215, 215, 219, 219, 228, 229, 229, 234, 237, 237, 238, 252, 252, 259, 259, 265, 265, 266, 266, 275, 276, 280, 282, 287, 288, 409, 409, 415, 415], "highest_polar_longitudinal_frequency_cm-1": 410}, "ground_state": {"method": "r²SCAN", "program": "dft", "energy_above_hull_meV_per_atom": 0, "magnetic_order": "none"}, "notes_on_the_results": {"notes": ["The k-mesh may be coarse for the vibrations. It wasn't refined further, since a small error in their forces would change the static permittivity by under 4%.", "The least direct gap is only 0.98 eV in r²SCAN, whose gaps are usually too narrow, so the electronic permittivity and the figures that grow with it may be too large. In our tests r²SCAN's ε∞ was 7% above measurement in GaAs, but 29% in Cu₂O, whose band edge has d states.", "Of the 10.8 that the ions add to the mean permittivity, 1.99 comes from the vibration at 182 cm⁻¹ (kinetic energy 85% S and 15% La), 1.84 from that at 187 cm⁻¹ (83% S and 17% La) and 0.92 from that at 126 cm⁻¹ (77% S and 23% La). The lowest vibration that adds 0.1 or more is at 72 cm⁻¹ (84% La and 16% S), and adds 0.58. The polar vibrations' mean frequency, weighted by what each adds and taken over inverse squares, is 151 cm⁻¹.", "The lowest optical vibration's kinetic energy is 82% La and 18% S, and the highest one's 100% S.", "The structure's symmetry forbids piezoelectricity.", "The remaining notes are on the crystal's structure and ground state.", "At its size, the gap in r²SCAN is typically 20 to 40% too narrow, by our tests, and can be under half the real one."]}, "run_times": {"this_property": ["r²SCAN DFPT Γ-point phonons, permittivity and Born charges with their ground state (58 atoms, 18 k-points, further k-points of its own for the field's response): 20 min on 16 vCPUs (Intel Xeon)."]}}